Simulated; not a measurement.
{"formula": "La4Pd3Sn", "space_group": "Pmm2", "property": "Mössbauer parameters", "of": {"nucleus": "119Sn"}, "method": {"name": "r²SCAN", "program": "dft", "known_error": "In our tests its isomer shifts missed 27 measured ones by 0.12 mm/s on average, and its splittings were typically a quarter off, and too large for tin(II)."}, "notes": ["The parameters are for atoms at rest. Velocities are for the γ ray of 23.87 keV. The splitting has the sign of eQVzz, for the excited level's tabulated quadrupole moment Q of −132 mb (Stone, IAEA, INDC(NDS)-0833, 2021).", "The isomer shift is against CaSnO₃ or SnO₂, from the density at the nucleus by a straight line that is fitted to the measured shifts of 27 sites. How well it ranks similar crystals hasn't been tested.", "Spin–orbit coupling is left out, which can move the gradients at and beside Sn. In our tests it moved some heavy elements' by next to nothing, and Bi's in Bi₂Se₃ by over half."], "values": {"sites": {"Sn": {"isomer_shift_mm_per_s": 1.93, "quadrupole_splitting_mm_per_s": 0.45, "Vzz_1e21_V_per_m2": -5.43, "asymmetry": 0.14, "Vzz_axis": "along a"}}}, "structure": {"cell": {"a": 4.215, "b": 4.647, "c": 11.208}, "sites": [["La", "1a", 0, 0, 0], ["La", "1b", 0, 0.5, 0.2943], ["La", "1c", 0.5, 0, 0.5106], ["La", "1d", 0.5, 0.5, 0.7669], ["Pd", "1a", 0, 0, 0.7241], ["Pd", "1b", 0, 0.5, 0.5607], ["Pd", "1c", 0.5, 0, 0.2352], ["Sn", "1d", 0.5, 0.5, 0.0679]], "relaxed_in": "r²SCAN", "starting_structure": "a calculated one from the Alexandria database"}, "ground_state": {"method": "r²SCAN", "program": "dft", "energy_above_hull_meV_per_atom": 54, "magnetic_order": "none"}, "notes_on_the_results": {"notes": ["By Löwdin's projections, Sn's valence shell holds 1.36 s and 3.11 p electrons, of which the p orbital along the axis of Vzz holds 1.03 electrons, and the two across it 1.04 each on average. These counts move charge from anions to cations, so they compare only between sites with like neighbours, and to about 0.03 electron. In our tests an imbalance of under 0.2 electron followed the gradient poorly. In a few test crystals an s electron was worth about +3.6 mm/s of shift, and a p electron −0.4."]}, "run_times": {"this_property": ["r²SCAN single point with electric field gradients, 2 runs (8 atoms): 25 s (880 k-points) and 46 s (1,820 k-points) on 16 vCPUs (AMD EPYC).", "r²SCAN single point (8 atoms, 432 k-points): 90 s on 4 vCPUs (AMD EPYC).", "Together these used 25 vCPU-minutes."]}}